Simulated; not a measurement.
{"formula": "Fe4Co", "space_group": "I4/mmm", "property": "electric field gradients and quadrupole couplings", "method": {"name": "r²SCAN", "program": "dft", "known_error": "In our tests on 74 crystals, none a known magnet or with a U, 83 quadrupole couplings lay typically 10% from the measured ones, but small ones can be far off, and in four salts with nearly degenerate d orbitals Fe's Mössbauer splittings were mostly 1.6 to 3 times too large."}, "notes": ["The gradients are for atoms at rest. Vzz is the tensor's principal value of largest size. A coupling is the size of eQVzz/h, for the isotope's tabulated quadrupole moment Q (Stone, IAEA, INDC(NDS)-0833, 2021). A site's number counts its element's sites in the structure's order.", "The gradients are those of the magnetic state, whose order, uneven filling of the orbitals or slight distortion can give a site a gradient or an asymmetry that the structure's symmetry forbids. Where it makes a site's atoms differ, the largest is given. An NQR line leaves out the hyperfine field of that order, which would split it.", "The remaining notes are on the crystal's structure and ground state.", "r²SCAN can give a metal moments that are too large, or that the real one lacks, and can choose the wrong order."], "caution": "Some of these results are doubtful; see the notes after them.", "structure": {"cell": {"a": 2.835, "c": 14.357}, "sites": [["Fe", "4e", 0, 0, 0.2003], ["Fe", "4e", 0, 0, 0.4022], ["Co", "2a", 0, 0, 0]], "relaxed_in": "r²SCAN", "starting_structure": "a calculated one from the Alexandria database"}, "values": {"sites": {"Fe1": {"Vzz_1e21_V_per_m2": 0.72, "asymmetry": 0.0}, "Fe2": {"Vzz_1e21_V_per_m2": -0.35, "asymmetry": 0.0}, "Co": {"Vzz_1e21_V_per_m2": -0.5, "asymmetry": 0.0, "Vzz_axis": "along c", "isotope": "59Co", "quadrupole_coupling_size_MHz": 5.06, "highest_NQR_line_MHz": 1.08}}}, "ground_state": {"method": "r²SCAN", "program": "dft", "energy_above_hull_meV_per_atom": 0, "magnetic_order": "ferromagnetic"}, "notes_on_the_results": {"notes": ["At Co, a coarser mesh of k-points changes the gradient by 8%.", "By Löwdin's projections, Co's d orbitals hold 7.79 electrons, and dxy + dx²−y² − (dxz + dyz)/2 − dz² is −0.01, with z along the axis of Vzz. These counts move charge from anions to cations, so they compare only between sites with like neighbours, and to about 0.03 electron. A positive imbalance makes Vzz more positive, but uneven p orbitals, which aren't counted, often outweigh it.", "At Fe1 and Fe2, a coarser mesh of k-points may change the gradient by up to a quarter, or by 0.04 × 10²¹ V/m² where it is small."]}, "run_times": {"this_property": ["r²SCAN single point with electric field gradients (5 atoms, 6,400 k-points, spin-polarised): 39 s on 16 vCPUs (AMD EPYC).", "r²SCAN single point with electric field gradients (5 atoms, 3,456 k-points, spin-polarised): 85 s on 4 vCPUs (AMD EPYC).", "r²SCAN single point (5 atoms, 1,600 k-points, spin-polarised): 35 s on 4 vCPUs (AMD EPYC).", "Together these used 18 vCPU-minutes."]}}